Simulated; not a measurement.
{"formula": "CsCu2IBrCl", "space_group": "P2_1/m", "property": "effective masses", "method": {"name": "r²SCAN+rVV10 without spin–orbit coupling or phonons, as the bare bands' conductivity masses, averaged over each edge's carriers at 300 K", "program": "The DFT code and BoltzTraP2 26.3.1", "known_error": "In our tests against HSE06 with spin–orbit coupling, r²SCAN's mean masses were 8% off for the electrons of 12 semiconductors and 13% off for the holes of nine, which were mostly too light."}, "notes": ["A carrier's mass is the harmonic mean over directions.", "The distance to the next band is the least at one k-point, among the states within 0.1 eV of the edge.", "Spin–orbit coupling on its heavy atoms can change the masses markedly.", "The remaining notes are on the crystal's structure and ground state.", "r²SCAN+rVV10 puts Cu's and Ag's filled d levels too high, so such a compound's gap is typically 1 to 2 eV too narrow, and can close."], "values": {"electron_mass_mₑ": 0.4, "electron_masses_by_direction_mₑ": {"at 12° from c": 0.34, "along b": 0.43, "at 12° from the normal to the bc plane": 0.45}, "electron_density_of_states_mass_mₑ": 0.39, "effective_density_of_conduction_states_at_300_K_per_cm3": 6.1e+18, "conduction_bottom_at": "Γ", "distance_to_the_next_conduction_band_eV": 0.88, "hole_mass_mₑ": 2.4, "hole_masses_by_direction_mₑ": {"at 2° from c": 1.2, "along b": 2.7, "at 2° from the normal to the bc plane": 30}, "hole_density_of_states_mass_mₑ": 3.1, "effective_density_of_valence_states_at_300_K_per_cm3": 1.4e+20, "valence_top_at": "Γ", "distance_to_the_next_valence_band_eV": 0.15}, "structure": {"cell": {"a": 7.544, "b": 5.697, "c": 8.375, "beta": 108.65}, "sites": [["Cs", "2e", 0.1379, 0.25, 0.3421], ["Cu", "4f", 0.3889, 0.5177, 0.8511], ["I", "2e", 0.692, 0.25, 0.9081], ["Br", "2e", 0.6368, 0.25, 0.403], ["Cl", "2e", 0.1363, 0.25, 0.761]], "relaxed_in": "r²SCAN+rVV10", "starting_structure": "a calculated one from the Open Quantum Materials Database"}, "ground_state": {"method": "r²SCAN+rVV10", "program": "dft", "energy_above_hull_meV_per_atom": 0, "magnetic_order": "none"}, "run_times": {"this_property": ["r²SCAN+rVV10 single point with band energies, 6 runs (12 atoms, 36 k-points): from 10 s (bands at 239 k-points) to 32 s (bands at 320 k-points) on 16 vCPUs, summing to 96 s.", "BoltzTraP2, band interpolation and Boltzmann transport (12 atoms, 7 bands, 599 irreducible k-points): 20 s on 4 vCPUs (Intel Xeon).", "Together these used 27 vCPU-minutes."]}}